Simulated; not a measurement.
{"film": "amorphous In–Ga–Zn oxide (In:Ga:Zn = 2:2:1)", "defect": "one added H", "method": "Plane-wave PAW DFT in VASP 6.6.1, with the potentials In_d, Ga_d_GW, Zn, O and H, at 450 eV, in a periodic amorphous cell of about 72 metal atoms, made self-consistent at the one k-point (¼, ¼, ¼). Each run begins with a rough one in PBEsol, which in a charged cell gives a BRMIX warning, as it starts from neutral atoms. Every run is a single point at a structure that r²SCAN relaxed in our DFT code, in a cell that a learned potential had quenched. A defect's structure is a minimum from a search about one site. It needn't be the lowest there, nor its charge the stable one. The cell has one defect for about 100 O, and a uniform background cancels any charge. Its O are matched to the perfect film's by the least movement, which also names any vacant site, and a distance from the defect is from the nearest of that site and its H. r²SCAN and LAK are meta-GGAs, and HSE06 is a screened hybrid. A quadrupole coupling, as NMR sees it, is C_Q = eQV_zz/h, where V_zz is the largest principal value in size of the electric field gradient at the nucleus, with the atoms at rest and no spin. η is that tensor's asymmetry, from 0 to 1, and near 1 the sign of C_Q means little. Q is 2.85783 for ²H, −25.58 for ¹⁷O, 772 for ¹¹⁵In, 107 for ⁷¹Ga and 122 for ⁶⁷Zn, in mb (Pyykkö, Mol. Phys. 116, 1328, 2018), the last good to 8%. The cores are frozen, so their polarisation is left out. The atoms described are any H, any hydroxyl's O, the nearest metal to any H on metal and, where electrons are trapped, the nearby metal or pair of metals whose spheres gain most s electrons in r²SCAN. Beside an H, those must also match the metals that hold the electrons in our DFT code. If that leaves no O or no metal, the most changed one is added, which is that within 4 Å whose 1s level the defect moves most, up or down. In, Ga and Zn count as bonded to O within 2.65, 2.35 and 2.5 Å, and to H within 2.45, 2.2 and 2.25, and H to O within 1.3.", "film's_making": "The film is modelled by 8 cubic, periodic and stoichiometric cells of 168 atoms, with no surface and no hydrogen of their own. A learned potential cooled each from a melt, at 10 K/ps from 1,900 to 700 K, at no pressure. r²SCAN relaxed the cells to zero pressure, though a cube keeps a shear stress of about 1 GPa, and aged them: it put a vacancy (neutral, and +2) or a proton at each O, or a hydride beside each metal atom, relaxed, undid that and relaxed again, and kept any form that was over 0.04 eV lower with no O–O or metal–metal bond. A wider search can still find lower ones. A sputtered or ALD film isn't made so, and its structure may differ.", "known_errors": "Against PySCF's r²SCAN with all electrons in 11 small molecules, the gradients at In, Ga and Zn were on average 10 to 12% too small with the usual potentials, and 2 to 4% with semicore ones, which free the next s and p shells. With either they were about 4% too small at O, and 3% too large at H. In four cells of amorphous InGaZnO₄, semicore potentials raised In's by 10%, Ga's by 9% and Zn's by 4%. No value here is corrected for that. In five defects' cells with the usual potentials, a cutoff of 600 eV or four k-points moved an element's in r²SCAN by under 1% on average. No larger cell was tried, and no second code has repeated a film.", "lab_check": "Against seven measured couplings of Zn, Ga and O in crystalline oxides and hydroxides, r²SCAN's median miss was 20%, which misses our bar of 15%, LAK's 20% and HSE06's 18%. r²SCAN's were 20 to 26% too small at three Ga, 43% at the one Zn, and up to 17% too large at three O. With semicore potentials, which we tried afterwards, its median miss was 18%. We found none at In or H, or in a film.", "series": "Quadrupole couplings: added H atoms in amorphous In–Ga–Zn oxide (In:Ga:Zn = 2:2:1)", "cell": {"name": "cell 8, site 84", "atoms_with_no_defect": "In28 Ga28 Zn14 O98", "side_Å": 12.98, "film's_density_g/cm³": 5.88}, "charge": "−1", "hydrogen_is": "a hydroxyl", "atoms_within_4_Å_of_the_defect_or_described_below,_by_their_numbers_in_this_cell,_xyz_in_Å": "H 168: 0.00 0.00 0.00; O 84: -0.77 -0.61 -0.07; O 89: 1.49 0.85 0.62; Zn 60: 1.01 2.18 -0.71; In 16: -1.78 -0.58 1.84; In 13: 0.73 -2.50 0.41; O 106: 1.28 -1.87 -1.54; Zn 67: 0.91 1.31 2.44; Ga 38: 1.20 -0.46 -2.72; In 24: -1.69 -1.71 -1.82; O 133: -0.34 -2.15 2.19; O 91: -1.05 1.23 2.70; O 147: 1.83 1.29 -2.37; O 149: -2.97 1.25 0.78; O 135: 2.57 -1.68 1.26; O 134: -0.63 -0.54 -3.22; O 165: -0.59 2.52 -2.23; O 70: -0.25 3.39 0.36; In 26: 3.47 0.10 0.42; O 117: -1.11 -3.30 -0.68; Zn 59: -1.81 2.77 1.35; Ga 51: -3.81 0.70 -0.70; O 81: -3.61 -1.06 -1.24; Ga 50: 5.42 -0.18 2.26", "about_this_form": ["Its H is bonded as at charge +1, and metals nearby trap the two further electrons. Except in Ga-rich films with no In, such forms nearly always lie over their site's form at +1 in HSE06, even with the Fermi level at the conduction edge.", "The film doesn't go back once this defect is undone, so its changes include a lasting rearrangement."], "nuclei": [{"nucleus": "²H of atom 168", "is": "a hydroxyl's H", "neighbours_(and_how_many_O_each_metal_has)": "nearest O at 0.988 and 1.82 Å; its O has In at 2.17 Å (6 O), In at 2.26 Å (5 O), In at 2.46 Å (6 O)", "C_Q_MHz": {"r²SCAN": 0.229, "LAK": 0.227, "HSE06": 0.229}, "η": {"r²SCAN": 0.05, "LAK": 0.06, "HSE06": 0.05}}, {"nucleus": "¹⁷O of atom 84", "is": "a hydroxyl's O", "neighbours_(and_how_many_O_each_metal_has)": "In at 2.17 Å (6 O), In at 2.26 Å (5 O), In at 2.46 Å (6 O); H at 0.988 Å", "from_the_defect_Å": 0.99, "in_the_perfect_film": "In at 2.12 Å (5 O), Zn at 2.13 Å (5 O), In at 2.19 Å (6 O), In at 2.25 Å (5 O)", "moved_from_there_Å": 0.32, "in_the_perfect_film_in_r²SCAN": {"C_Q_MHz": 2.38, "η": 0.83}, "C_Q_MHz": {"r²SCAN": -5.67, "LAK": -5.91, "HSE06": -5.66}, "η": {"r²SCAN": 0.76, "LAK": 0.67, "HSE06": 0.8}}, {"nucleus": "¹¹⁵In of atom 26", "is": "a metal with a share of the trapped electrons", "neighbours": "O at 2.13, 2.15, 2.16 and 2.44 Å; nearest metal Ga at 2.69 Å", "from_the_defect_Å": 3.5, "in_the_perfect_film": "O at 2.04, 2.16, 2.20, 2.20, 2.27 and 2.50 Å; nearest metal In at 3.15 Å", "moved_from_there_Å": 0.99, "s_electrons_gained_in_r²SCAN": 0.13, "in_the_perfect_film_in_r²SCAN": {"C_Q_MHz": -291, "η": 0.55}, "C_Q_MHz": {"r²SCAN": 207, "LAK": 210, "HSE06": 222}, "η": {"r²SCAN": 0.88, "LAK": 0.96, "HSE06": 0.94}}, {"nucleus": "⁷¹Ga of atom 50", "is": "a metal with a share of the trapped electrons", "neighbours": "O at 1.85, 1.87 and 1.91 Å; nearest metal In at 2.69 Å", "from_the_defect_Å": 5.87, "in_the_perfect_film": "O at 1.80, 1.83, 1.88 and 1.89 Å; nearest metal Ga at 2.69 Å", "moved_from_there_Å": 0.29, "s_electrons_gained_in_r²SCAN": 0.08, "in_the_perfect_film_in_r²SCAN": {"C_Q_MHz": 20.2, "η": 0.42}, "C_Q_MHz": {"r²SCAN": -15.7, "LAK": -17.2, "HSE06": -16.8}, "η": {"r²SCAN": 0.61, "LAK": 0.55, "HSE06": 0.57}}], "other_atoms_within_4_Å": {"columns": "the atom (and its neighbours), its distance from the defect in Å, C_Q in MHz in the perfect film in r²SCAN, the same here in r²SCAN, LAK and HSE06, and η here in r²SCAN", "rows": ["O 89 (InZn2) 1.82 4.72 4.23 4.03 4.35 0.38", "Zn 60 (5 O) 2.51 20.4 12.3 12.6 12.4 0.40", "In 16 (6 O) 2.63 -138 -170 -170 -180 0.46", "In 13 (6 O, was 5 O) 2.64 215 -121 -122 -127 0.73", "O 106 (In2Ga) 2.74 4.78 5.04 4.68 5.28 0.65", "Zn 67 (4 O) 2.92 -7.6 6.9 7.0 7.1 0.37", "Ga 38 (4 O) 3.01 10.1 13.3 13.2 13.8 0.49", "In 24 (5 O) 3.01 -109 -152 -151 -161 0.84", "O 133 (In3) 3.09 5.04 4.95 4.53 5.28 0.69", "O 91 (In2Zn2) 3.15 2.81 3.09 2.95 3.23 0.27", "O 147 (InGa2Zn, was In2Ga2) 3.26 4.19 -2.99 -2.95 -3.04 0.75", "O 149 (In2GaZn, was InGaZn2) 3.31 -3.41 -3.07 -2.86 -3.17 0.89", "O 135 (In2Ga, was InGa2) 3.32 4.86 4.28 3.96 4.46 0.93", "O 134 (In2Ga) 3.32 6.17 5.96 5.51 6.22 0.15", "O 165 (InGa2Zn) 3.41 3.96 4.46 4.23 4.57 0.74", "O 70 (InGaZn2) 3.42 3.01 1.88 1.81 1.98 0.46", "O 117 (In2Ga) 3.55 4.22 4.92 4.49 5.20 0.83", "Zn 59 (5 O) 3.58 -26.8 -19.6 -20.1 -20.3 0.93", "Ga 51 (4 O) 3.94 -16.4 -17.8 -17.9 -18.5 0.41", "O 81 (In3Ga) 3.96 2.10 2.56 2.35 2.73 0.46"]}, "run_times": ["r²SCAN ground state, with core levels and field gradients, in VASP, 2 runs (168 to 169 atoms): 631 to 729 s each on 16 vCPUs (AMD EPYC, Intel Xeon).", "LAK ground state, with core levels and field gradients, in VASP (169 atoms): 1,066 s on 16 vCPUs (AMD EPYC).", "HSE06 ground state, with core levels and field gradients, in VASP (169 atoms): 3,486 s on 16 vCPUs (AMD EPYC)."]}